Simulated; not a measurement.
{"formula": "CrTeBr", "space_group": "P3m1", "property": "relaxed structure and formation energy", "method": {"name": "r²SCAN+rVV10", "program": "dft", "known_error": "On layered crystals in our tests, it missed measured formation enthalpies by 0.08 eV per atom and volumes by 1.9% on average. Its competing phases and elements may have used any of our builds. Put on one zero, their energies agreed within 0.13 meV per atom in nine of ten, but about one magnetic run in fifty ended in another state."}, "notes": ["A learned potential took the relaxation's first steps, and DFT finished it. No distortion of lower symmetry was looked for, except any that an order of spins or orbitals brings, so the crystal may be unstable against one.", "The values with spin–orbit coupling rest on a further run, with no atom moved and the spins started along c. All the others leave it out.", "The hull is built from a list of measured and predicted phases of these elements, in the same method. Most of those were relaxed by a learned potential and then loosely by DFT, which in a few left the potential's cell as it was.", "In our tests the cohesive energies of 22 transition metals missed by 0.4 eV per atom on average, and a compound carries its elements' errors in proportion.", "Without a U, the gap in r²SCAN+rVV10 of a compound with moments on an open d shell can be several times too narrow.", "With spin–orbit coupling a gap in r²SCAN+rVV10 is usually too narrow, so it needn't be nearer the real one than the gap without.", "r²SCAN+rVV10 can choose the wrong magnetic order, or give one to a crystal that really has none."], "caution": "Some of these results are doubtful; see the notes after them.", "values": {"formation_energy_eV_per_atom": -0.739, "energy_above_hull_meV_per_atom": 0, "cohesive_energy_eV_per_atom": 3.32, "band_gap_eV": 0.73, "gap_is_direct": false, "least_direct_gap_eV": 1.59, "density_g_per_cm3": 5.4, "volume_Å3_per_atom": 26.59, "magnetic_order": "ferromagnetic", "kind_of_order_is_decided_in_this_method": false, "net_moment_μB_per_formula_unit": 3.0, "formation_energy_with_spin_orbit_eV_per_atom": -0.733, "band_gap_with_spin_orbit_eV": 0.47, "dimensions_of_bonding": 2, "is_polar": true, "nearest_neighbours_Å": {"Cr–Br": 2.65, "Cr–Te": 2.68}, "neighbours": {"Cr": "3 Br at 2.65 Å and 3 Te at 2.68 Å [CrBr₃Te₃ octahedron]", "Te": "3 Cr at 2.68 Å", "Br": "3 Cr at 2.65 Å"}, "shortest_distances_of_other_pairs_Å": {"Cr–Cr": 3.77}, "lowest_mixture_of_other_formulas": [{"formula": "Cr2Te3", "space_group": "P-31c", "share_of_atoms": 0.556, "formation_energy_eV_per_atom": -0.454, "structure_is_from": "the Materials Project"}, {"formula": "CrBr3", "space_group": "R-3", "share_of_atoms": 0.444, "formation_energy_eV_per_atom": -1.077, "structure_is_from": "the Materials Project"}], "energy_above_that_mixture_meV_per_atom": -8}, "structure": {"cell": {"a": 3.771, "c": 6.477}, "sites": [["Cr", "1a", 0, 0, 0], ["Te", "1b", "1/3", "2/3", 0.24], ["Br", "1c", "2/3", "1/3", 0.7663]], "relaxed_in": "r²SCAN+rVV10", "before_relaxation": {"source": "a calculated one from the Alexandria database", "space_group": "Cm", "cell": {"a": 6.569, "b": 3.794, "c": 7.285, "beta": 96.87}, "sites": [["Cr", "2a", 0, 0, 0], ["Te", "2a", 0.3049, 0, 0.786], ["Br", "2a", 0.6945, 0, 0.2108]]}}, "notes_on_the_results": {"notes": ["The crystal's relaxation began in space group Cm with 3 atoms in the primitive cell, and ended within 0.03 Å of the higher symmetry of space group P3m1.", "Through its 3 Te and 3 Br, Cr shares edges with 6 Cr.", "The strongest bonds, judged by their lengths, form layers, and the shortest contact between those is Te–Br at 4.04 Å.", "The formation energy is relative to antiferromagnetic bcc Cr, trigonal Te and solid Br₂.", "Another structure of this formula, one built by analogy with a form of CrSBr, in space group Pmmn, lies 27 meV per atom above the crystal.", "The magnetic order is undecided, since the lowest states are too close to rank with confidence.", "The gap depends on the order: in r²SCAN+rVV10 and on the same k-points, another state, with opposed spins and no net moment, has a gap that is 0.24 eV wider.", "The band gap runs from the top of the valence bands at Γ in the minority spin to the bottom of the conduction bands at K in the other. The least direct gap within one spin lies at a point near k = (0.01, 0.26, 0.3). Here k is in the reciprocal axes of the conventional cell."]}, "run_times": {"relaxation_and_ground_state": ["The learned potential PET-OMat, first guess at the structure, which DFT may not use (3 atoms): 12 s on 4 vCPUs (Intel Xeon).", "r²SCAN+rVV10 single point, 11 runs (spin-polarised): from 10 s (3 atoms, 576 k-points) to 31 s (6 atoms, 162 k-points, light settings) on 4 vCPUs (Intel Xeon), summing to 3.8 min.", "r²SCAN+rVV10 single point, 5 runs (spin-polarised, light settings): from 7 s (12 atoms, 48 k-points) to 10 s (6 atoms, 200 k-points) on 16 vCPUs (Intel Xeon), summing to 45 s.", "r²SCAN+rVV10 relaxation, 7 runs (spin-polarised): from 5 s (3 atoms, 576 k-points, 2 steps) to 25 s (6 atoms, 288 k-points, 4 steps) on 16 vCPUs, summing to 2.0 min.", "r²SCAN+rVV10 relaxation (3 atoms, 288 k-points, spin-polarised, 5 steps): 20 s on 4 vCPUs (Intel Xeon).", "r²SCAN+rVV10 single point with band energies, 3 runs (3 atoms, spin-polarised): from 15 s (576 k-points, bands at 32 k-points) to 26 s (576 k-points, bands at 192 k-points) on 4 vCPUs (Intel Xeon), summing to 58 s.", "r²SCAN+rVV10+SOC single point with band energies (3 atoms, 196 k-points, bands at 18 k-points): 19 s on 4 vCPUs (Intel Xeon).", "r²SCAN+rVV10+SOC single point with band energies (3 atoms, 196 k-points, with a search for the band edges over many further k-points): 6 s on 16 vCPUs (Intel Xeon).", "Together these used 68 vCPU-minutes."]}}